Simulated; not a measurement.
{"formula": "TaIr", "space_group": "P2_1/m", "property": "Mössbauer parameters", "of": {"nucleus": "193Ir"}, "method": {"name": "r²SCAN", "program": "dft", "known_error": "These runs use's own PAW data, which differ from the ground state's."}, "notes": ["Spin–orbit coupling is left out, which can move the gradients at and beside Ta and Ir. In our tests it moved some heavy elements' by next to nothing, and Bi's in Bi₂Se₃ by over half."], "structure": {"cell": {"a": 2.847, "b": 4.61, "c": 4.93, "beta": 96.67}, "sites": [["Ta", "2e", 0.0881, 0.25, 0.3098], ["Ir", "2e", 0.4697, 0.25, 0.8183]], "relaxed_in": "r²SCAN", "starting_structure": "a calculated one from the Alexandria database"}, "values": {"sites": {"Ir": {"isomer_shift_mm_per_s": 1.14, "quadrupole_splitting_mm_per_s": 0.87, "Vzz_1e21_V_per_m2": 5.64, "asymmetry": 0.14, "Vzz_axis": "towards a neighbouring Ta"}}}, "ground_state": {"method": "r²SCAN", "program": "dft", "energy_above_hull_meV_per_atom": 1, "magnetic_order": "none"}, "notes_on_the_results": {"notes": ["The parameters are for atoms at rest. Velocities are for the γ ray of 73 keV. The splitting has the sign of eQVzz, for the ground level's tabulated quadrupole moment Q of +751 mb (Stone, IAEA, INDC(NDS)-0833, 2021).", "By Löwdin's projections in the DFT code, Ir's d orbitals hold 7.90 electrons, and dxy + dx²−y² − (dxz + dyz)/2 − dz² is −0.01, with z along the axis of Vzz. These counts move charge from anions to cations, so they compare only between sites with like neighbours, and to about 0.03 electron. A positive imbalance makes Vzz more positive, but uneven p orbitals, which aren't counted, often outweigh it.", "The isomer shift is against Ir metal, from the density at the nucleus by a straight line that is fitted to the measured shifts of 7 sites. So few sites make the known error itself unsure, and five of them are complex ions, which we calculated in salts of our own choice."]}, "run_times": {"this_property": ["r²SCAN single point with electric field gradients (4 atoms, 14,976 k-points): 2.5 min on 16 vCPUs (Intel Xeon).", "r²SCAN single point with electric field gradients on a coarser k-mesh as a check (4 atoms, 6,292 k-points): 2.0 min on 4 vCPUs (Intel Xeon).", "r²SCAN single point (4 atoms, 3,360 k-points): 10 s on 16 vCPUs (AMD EPYC).", "Together these used 50 vCPU-minutes."]}}